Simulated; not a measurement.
{"material": "amorphous SiO₂/largely crystalline HfO₂ with an oxide layer of Ho, at 3.6×10¹⁴ cations/cm²", "family": "thinner and thicker dipole layers between amorphous silica and largely crystalline hafnia", "design": {"dopant": "Ho", "codopant": null, "share": 50, "cations": 4}, "added_cations_1e14_per_cm2": {"Ho": 3.63}, "method": "Learned potentials made this structure. NEP89 quenched the two films, and PET-MAD relaxed them, and then, with every mass set to 25 u, melted the middle of the stack at 5000 K, held it at 3200 K for 4.5 ps, cooled it to 1400 K in 9 ps and then to 100 K, and relaxed it. r²SCAN in our DFT code at 500 eV (PAW, Γ point, dipole correction) then relaxed it for up to 12 steps, towards 0.12 eV/Å. Atoms tagged 0 stayed where the potentials put them, and those tagged 2 moved as one body. The undoped stacks' and crystalline oxides' values were calculated beforehand in our DFT code, with the same PAW files. A threshold shift is the vacuum step of a blank, which is the same stack with a layer of HfO₂, less this stack's. The learned potential is poor for open 4f shells, so it melted Y in place of Ho, and only the DFT relaxation tells the two apart. There Ho is trivalent, with its 4f electrons held in the core, so their levels are left out of the gap. The blank's layer has as many cations as this one. What HSE06 adds to the blank is taken from a blank with eight. No cell was tested for whether bonds still join the silica to the hafnia.", "check_against_measurements": "At this dose the method failed its check. With La, Al and Y, mean shifts from the blank were 0.165 V off, where predicting no shift gives 0.166, though the three came out in the measured order. From the stack with no layer, which wasn't the check's zero, they were 0.05 V off. The measured values were interpolated or scaled from other doses, and the other elements and quantities are unchecked at this one. No measured shift was compared for Ho.", "limits": "There is no silicon channel, gate metal or fixed charge, and the layer was put at the interface by hand. The potentials have no explicit long-range electrostatics. PET-MAD's energies favour large dipoles more than r²SCAN's do, so it probably exaggerates differences between layers. The slab's free faces can set its gap. The melt's height is fixed by an assumed volume for each oxide, which the added thickness mostly repeats.", "note": "This is one small glass. Its step scatters from glass to glass by 0.6 to 1.2 V, depending on the layer, so only the mean of many is a prediction. A state's shares are as our DFT code divides it among the atoms, and another division would give other shares.", "caution": "Some of these results are doubtful; see the notes after them.", "zero_of_the_shifts": "The blank only adds HfO₂ to HfO₂, which should shift nothing, yet its vacuum step lies 0.21 ± 0.05 V from that of the stack with no layer, for an unknown cause. So the zero of these shifts is unsure by about that much, and those from the blank were mostly more negative than the measured ones. This layer's mean shift is negative from the blank and positive from the stack with no layer, so the calculation doesn't show which way it moves a threshold.", "threshold_shift_of_all_cells_V": {"mean": -0.063, "standard_error": 0.062, "cells": 128, "mean_from_the_stack_with_no_layer": 0.15}, "r2SCAN": {"vacuum_step_hafnia_less_silica_eV": -1.363, "slab_gap_eV": 3.947, "highest_filled_state_shares": {"O": 0.95, "Si": 0.01, "Hf": 0.03, "Ho": 0.0}, "lowest_empty_state_shares": {"O": 0.4, "Si": 0.0, "Hf": 0.6, "Ho": 0.0}, "threshold_shift_V": 0.134, "largest_force_left_eV_per_angstrom": 0.3, "dopants": {"Ho": {"effective_coordination_number": 4.33, "oxygen_bond_angstrom": 2.2, "share_of_its_oxygens_on_Si": 0.53, "share_of_its_oxygens_on_Hf": 0.71}}, "Si_O_Si_bridges": 41, "oxygens_on_one_Si": 14, "O_O_bonds": 0}, "structure_from_the_learned_potentials": {"cell_angstrom": [10.5, 10.5, 28.0], "elements": "O Si Si O O O Si O O O O Si O Si Si O Si Si O O O Si Si O O O O O O O O O Si O O O Si Si O O O Si O O O O Si O Si O Si O O O O Si O O Si Si O O Si Si O O Si O Si O O O Hf O O Hf O O Hf O O O Hf Hf Hf O O Hf O O Hf O O Hf O O O Hf O O O O O O Hf Hf O O O O O O O O O O O Hf Hf O O O O O O Hf Hf O O Hf O O Hf Hf Hf O O O O Hf O Hf Hf Hf O O Ho Ho O O Ho Ho O O", "tags": "1101111001111010111110111011011110010100000000110000011001111100100100001221221122211221221112221111111221112112122212211121221222112222211112211111111111", "positions_angstrom": [[1.26, 2.376, 9.644], [1.792, 8.079, 9.444], [0.545, 3.571, 8.878], [10.437, 2.601, 11.968], [0.067, 4.723, 10.035], [1.639, 2.572, 17.465], [5.4, 9.8, 13.224], [4.433, 6.752, 5.291], [5.133, 9.379, 5.787], [5.928, 9.002, 9.822], [4.849, 5.496, 9.508], [10.12, 6.247, 10.572], [6.615, 9.812, 12.154], [8.955, 9.348, 6.927], [5.371, 6.923, 12.814], [5.259, 4.156, 5.347], [9.572, 6.776, 13.743], [6.948, 8.669, 11.045], [3.948, 10.024, 12.526], [1.949, 0.806, 11.52], [8.686, 4.01, 13.34], [8.358, 6.497, 8.181], [3.258, 10.415, 11.119], [5.766, 0.351, 14.381], [1.675, 8.243, 16.859], [4.256, 7.725, 7.728], [8.774, 6.512, 9.723], [9.773, 6.362, 12.158], [6.817, 6.023, 8.105], [5.297, 8.281, 13.835], [8.429, 9.042, 10.455], [6.569, 7.255, 11.722], [5.762, 0.09, 9.487], [9.848, 2.943, 7.904], [9.446, 10.3, 8.141], [3.908, 6.587, 12.294], [4.066, 5.213, 5.725], [0.674, 1.605, 10.954], [5.896, 3.523, 7.757], [5.955, 1.586, 5.832], [10.474, 4.151, 5.614], [6.244, 3.152, 6.211], [1.408, 8.662, 7.964], [2.59, 8.597, 5.724], [10.284, 9.016, 6.002], [8.441, 7.936, 7.501], [0.188, 2.571, 18.174], [9.842, 0.76, 10.497], [6.064, 0.06, 6.445], [7.864, 3.404, 6.025], [1.165, 8.214, 6.431], [2.559, 4.74, 5.277], [1.379, 4.453, 7.78], [7.306, 0.754, 9.701], [6.648, 2.213, 12.764], [1.242, 4.994, 6.229], [0.971, 6.608, 6.26], [2.548, 6.664, 9.318], [7.007, 1.444, 14.124], [8.766, 10.426, 9.64], [4.472, 0.666, 10.294], [7.048, 4.099, 9.992], [9.262, 3.897, 6.689], [3.867, 6.323, 8.518], [2.652, 9.194, 10.242], [5.434, 0.229, 7.945], [4.122, 8.143, 6.13], [0.514, 7.574, 10.285], [6.134, 4.733, 8.818], [9.126, 5.378, 7.331], [7.634, 10.082, 6.288], [3.843, 5.244, 7.324], [3.367, 5.312, 13.887], [5.561, 7.654, 20.906], [5.559, 10.377, 20.713], [0.18, 3.729, 13.676], [9.06, 7.654, 20.905], [7.312, 5.168, 22.667], [0.326, 6.824, 16.323], [1.454, 5.288, 16.78], [9.063, 10.377, 20.713], [0.31, 2.727, 22.717], [9.06, 3.875, 22.294], [2.139, 4.86, 18.538], [8.834, 4.726, 18.633], [3.809, 5.168, 22.668], [9.058, 2.403, 20.905], [7.316, 1.952, 17.357], [3.809, 7.976, 22.72], [7.31, 2.726, 22.723], [9.105, 10.019, 18.61], [9.295, 3.038, 17.425], [5.593, 5.568, 13.708], [9.062, 9.124, 22.296], [0.311, 7.976, 22.719], [0.311, 10.418, 22.67], [0.301, 9.195, 19.077], [1.972, 8.353, 18.831], [6.199, 5.804, 16.74], [0.744, 2.166, 14.801], [7.331, 6.258, 19.05], [7.443, 8.836, 18.792], [3.93, 3.918, 18.267], [0.309, 5.168, 22.668], [2.061, 3.874, 22.294], [7.47, 7.45, 17.273], [2.862, 0.18, 15.522], [7.433, 0.917, 19.127], [7.31, 10.417, 22.67], [3.684, 6.407, 19.019], [7.038, 3.721, 18.422], [9.062, 5.128, 20.71], [9.038, 5.91, 17.064], [2.061, 10.377, 20.713], [5.561, 5.128, 20.711], [5.561, 2.403, 20.907], [0.29, 3.92, 19.114], [5.561, 3.874, 22.294], [7.31, 6.539, 21.194], [9.236, 8.494, 16.826], [8.062, 6.794, 14.303], [0.779, 6.563, 18.982], [2.061, 2.402, 20.905], [8.41, 0.631, 14.065], [3.81, 2.727, 22.72], [3.81, 1.288, 21.196], [5.422, 5.128, 18.483], [7.311, 7.976, 22.721], [2.059, 5.128, 20.711], [2.06, 9.124, 22.295], [1.76, 4.604, 12.989], [3.727, 9.337, 18.426], [0.309, 6.538, 21.193], [5.561, 9.124, 22.296], [0.309, 1.288, 21.195], [2.06, 7.654, 20.903], [3.81, 10.418, 22.671], [10.484, 1.237, 19.03], [5.572, 0.975, 17.36], [2.523, 2.08, 15.7], [5.814, 8.585, 16.872], [7.309, 1.288, 21.196], [3.81, 6.539, 21.193], [5.66, 9.893, 18.482], [10.369, 5.616, 14.638], [7.03, 2.531, 15.385], [7.232, 4.833, 14.835], [3.707, 8.686, 15.911], [3.036, 6.786, 15.064], [3.577, 3.525, 14.906], [8.074, 2.998, 11.475], [9.824, 10.128, 15.205], [10.359, 8.078, 14.371], [8.769, 0.559, 16.886]]}, "structure_after_r2SCAN": {"cell_angstrom": [10.5, 10.5, 28.0], "elements": "O Si Si O O O Si O O O O Si O Si Si O Si Si O O O Si Si O O O O O O O O O Si O O O Si Si O O O Si O O O O Si O Si O Si O O O O Si O O Si Si O O Si Si O O Si O Si O O O Hf O O Hf O O Hf O O O Hf Hf Hf O O Hf O O Hf O O Hf O O O Hf O O O O O O Hf Hf O O O O O O O O O O O Hf Hf O O O O O O Hf Hf O O Hf O O Hf Hf Hf O O O O Hf O Hf Hf Hf O O Ho Ho O O Ho Ho O O", "tags": "1101111001111010111110111011011110010100000000110000011001111100100100001221221122211221221112221111111221112112122212211121221222112222211112211111111111", "positions_angstrom": [[1.291, 2.356, 9.588], [1.771, 8.04, 9.438], [0.545, 3.571, 8.878], [10.503, 2.552, 11.906], [0.046, 4.675, 10.027], [2.174, 1.922, 17.154], [5.42, 9.733, 13.17], [4.433, 6.752, 5.291], [5.133, 9.379, 5.787], [5.989, 8.95, 9.757], [4.853, 5.503, 9.507], [10.106, 6.194, 10.58], [6.616, 9.747, 12.082], [8.955, 9.348, 6.927], [5.431, 6.839, 12.734], [5.259, 4.156, 5.347], [9.734, 6.632, 13.735], [7.0, 8.612, 10.989], [3.973, 9.93, 12.471], [2.008, 0.766, 11.463], [8.92, 3.885, 13.362], [8.358, 6.497, 8.181], [3.297, 10.352, 11.071], [5.876, 0.313, 14.259], [2.287, 7.875, 16.853], [4.256, 7.725, 7.728], [8.779, 6.496, 9.716], [9.713, 6.126, 12.14], [6.817, 6.023, 8.105], [5.35, 8.193, 13.769], [8.482, 9.005, 10.432], [6.635, 7.192, 11.668], [5.808, 0.05, 9.472], [9.848, 2.943, 7.904], [9.446, 10.3, 8.141], [3.971, 6.478, 12.222], [4.066, 5.213, 5.725], [0.737, 1.559, 10.888], [5.896, 3.523, 7.757], [5.955, 1.586, 5.832], [10.474, 4.151, 5.614], [6.244, 3.152, 6.211], [1.408, 8.662, 7.964], [2.59, 8.597, 5.724], [10.284, 9.016, 6.002], [8.441, 7.936, 7.501], [0.791, 2.007, 17.971], [9.913, 0.696, 10.474], [6.064, 0.06, 6.445], [7.864, 3.404, 6.025], [1.165, 8.214, 6.431], [2.559, 4.74, 5.277], [1.379, 4.453, 7.78], [7.34, 0.72, 9.705], [6.853, 2.297, 12.825], [1.242, 4.994, 6.229], [0.971, 6.608, 6.26], [2.523, 6.626, 9.288], [7.203, 1.3, 14.055], [8.798, 10.397, 9.642], [4.514, 0.612, 10.278], [7.061, 4.092, 9.991], [9.262, 3.897, 6.689], [3.867, 6.323, 8.518], [2.676, 9.133, 10.213], [5.434, 0.229, 7.945], [4.122, 8.143, 6.13], [0.516, 7.519, 10.312], [6.134, 4.733, 8.818], [9.126, 5.378, 7.331], [7.634, 10.082, 6.288], [3.843, 5.244, 7.324], [3.501, 5.06, 13.696], [6.21, 7.039, 20.739], [6.209, 9.762, 20.545], [0.384, 3.543, 13.652], [9.71, 7.039, 20.737], [7.962, 4.553, 22.5], [1.17, 6.28, 16.286], [2.09, 4.59, 16.583], [9.712, 9.762, 20.546], [0.959, 2.112, 22.55], [9.71, 3.26, 22.127], [2.809, 4.307, 18.391], [9.443, 4.184, 18.461], [4.459, 4.553, 22.5], [9.708, 1.788, 20.737], [7.877, 1.438, 17.229], [4.459, 7.361, 22.552], [7.959, 2.111, 22.555], [9.735, 9.447, 18.367], [9.888, 2.5, 17.262], [5.712, 5.505, 13.623], [9.711, 8.509, 22.129], [0.96, 7.361, 22.552], [0.961, 9.804, 22.502], [0.852, 8.592, 19.048], [2.597, 7.942, 18.799], [6.769, 5.232, 16.604], [1.06, 1.824, 14.53], [7.951, 5.679, 18.88], [8.109, 8.247, 18.53], [4.56, 3.346, 18.111], [0.959, 4.554, 22.5], [2.71, 3.259, 22.126], [8.15, 6.913, 16.923], [3.303, -0.222, 15.251], [8.059, 0.326, 18.955], [7.96, 9.802, 22.502], [4.365, 5.826, 18.888], [7.645, 3.156, 18.327], [9.712, 4.513, 20.542], [9.764, 5.427, 17.006], [2.711, 9.762, 20.545], [6.21, 4.513, 20.544], [6.21, 1.788, 20.74], [0.963, 3.349, 18.91], [6.21, 3.26, 22.127], [7.959, 5.924, 21.026], [9.899, 8.054, 16.603], [8.351, 6.438, 14.598], [1.555, 6.042, 18.728], [2.71, 1.787, 20.737], [8.566, 0.459, 13.906], [4.46, 2.112, 22.553], [4.46, 0.673, 21.028], [6.068, 4.572, 18.358], [7.96, 7.361, 22.554], [2.709, 4.513, 20.544], [2.71, 8.509, 22.128], [1.937, 4.314, 12.805], [4.351, 8.87, 18.261], [0.959, 5.923, 21.026], [6.211, 8.509, 22.129], [0.958, 0.673, 21.027], [2.709, 7.039, 20.736], [4.46, 9.803, 22.503], [11.108, 0.671, 18.838], [6.201, 0.365, 17.173], [2.902, 1.684, 15.323], [6.379, 8.022, 16.676], [7.959, 0.673, 21.028], [4.459, 5.924, 21.026], [6.332, 9.296, 18.288], [10.784, 5.579, 14.491], [7.325, 2.275, 15.387], [7.246, 4.444, 14.646], [4.159, 8.391, 15.876], [2.986, 6.466, 14.962], [3.902, 3.233, 14.585], [8.216, 3.044, 11.439], [10.168, 9.957, 14.837], [10.282, 8.134, 13.784], [9.295, 0.082, 16.684]]}, "notes_on_the_results": {"known_limit": "Where our DFT code holds a lanthanide's 4f shell in the core, it uses pslibrary's PAW files with an added f projector. That projector was set by agreement with VASP, so a repeat in VASP isn't wholly independent. "}, "run_times": ["melt and quench of 2 cells with the learned potential PET-MAD, 64 runs (154 atoms): 1,901 to 5,498 s each on 4 vCPUs (AMD EPYC, Intel Xeon).", "r²SCAN relaxation in our DFT code, 128 runs (154 atoms): 103 to 530 s each on 16 vCPUs (AMD EPYC, Intel Xeon).", "HSE06 single point in our DFT code, 4 runs (154 atoms): 610 to 1,066 s each on 16 vCPUs (AMD EPYC, Intel Xeon)."]}